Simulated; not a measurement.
{"material": "ZnO with Mg on 66.7% of the cation sites, as a (0001) film at -1% biaxial strain", "series": ["ZnO with n Mg on cation sites, in a cell of 48 formula units, as a film at -1% strain: the number n changes", "ZnO with 32 Mg on cation sites, in a cell of 48 formula units, as a film: the strain changes"], "method": "Plane-wave PAW DFT in our DFT code, with static nuclei, in a neutral periodic cell of 48 formula units, Mg32Zn16O48. Structures were searched with the learned potential PET-MAD, which also proposed the steps, and relaxed on r²SCAN+rVV10's forces at the k-point (¼, ¼, ¼). Values in r²SCAN, PBEsol and LDA are each relaxed again in that functional, on its own lattice, and HSE06's are single points on the r²SCAN+rVV10 structures. Energies, gaps and charges are taken on four k-points that include Γ, after a search for lower electronic states, which also tries spin in the main method, and in the others if the gap is narrow. A gap is between the last filled and the first empty level there, a defect's included. The smooth cutoff is centred at 570 eV, or 510 eV in HSE06. The film is a bulk cell with no surfaces, whose plane is held at this strain from the same composition's stress-free wurtzite phase (positive is tensile). Its height is free. The cations are in one fixed quasi-random arrangement. Coordinations are Hoppe's effective ones, with their weighted bond lengths. The dopants' and vacancies' sites aren't searched again in the reversed state, so it can differ in energy. Uniform reversal is a climbing elastic band on which the columns of atoms along c are held in step. The atoms are otherwise free. A barrier is its top over the starting state. That top wasn't tested for a second unstable direction, so a lower way may lie beside it. The polarisation is half the charge that a reversal moves along c, by Berry phases. Those phases, and the images' and the reversed state's energies, are at (¼, ¼, ¼). The steepest slope is the field along c at which the band's own path would run downhill throughout. Nothing is relaxed in a field, so it only estimates the intrinsic coercive field. Real films switch by nuclei and moving walls, at lower fields. The free path holds no atoms, and its barrier depends on the cell's size. It was searched with PET-MAD, on which its way between the saddles rests. The other methods have only the saddle that is highest in the main one.", "known_errors": ["The checks against measurements give mean differences, for r²SCAN+rVV10 unless another method is named. Our marks were set beforehand. A value's is in brackets, and changes between compositions or stresses have to be within 50% of their size, with 80% going the right way.", "The polarisation, against the remanent one of AlScN, AlBN, AlYN, AlGdN, GaScN and ZnMgO films: 7% off on 15 values (mark 10%); the changes are 37% off; 6 of 6 go the right way. This met our marks.", "The steepest slope of a uniform reversal's energy against its polarisation, in stress-free cells, against alloy films' coercive fields: 4.0 times as large on 9 values (mark 50%). This missed our marks. In clamped AlScN it's 6 times. Films switch by nuclei and moving walls.", "That slope's relative changes, against those of coercive fields: the changes are 39% off; 12 of 14 go the right way. This met our marks.", "Barriers have no measured values. Other dopants weren't checked, nor the effects of vacancies.", "VASP's r²SCAN+rVV10 differs by 1% on 6 barriers (of 228 meV per formula unit on average).", "In undoped crystals, on 24 barriers (of 409 meV per formula unit on average), the differences from the RPA are 3% for r²SCAN+rVV10, 4% for r²SCAN, 8% for PBEsol, 4% for LDA and 2% for HSE06.", "The free path is searched twice, the second time harder, and the lower sound one is kept. ", "Our DFT code warns that the Berry phases' mesh is coarse, but 2×2×4 k-points changed 7 polarisations by 0.2% at most.", "Another quasi-random arrangement of the dopants changed 12 uniform barriers by 4% on average, and 19 meV per formula unit at most."], "starting_state": {"r²SCAN+rVV10": {"a_A": 3.225, "c_A": 5.163, "c_over_a": 1.601, "mean_u": 0.3824, "least_and_most_buckling_of_a_column_A": [0.6, 0.61], "volume_per_cation_site_A3": 23.25, "by_element": {"Mg": {"coordination": 4.0, "bond_A": 1.958, "bader_charge_e": 1.73}, "Zn": {"coordination": 4.0, "bond_A": 1.97, "bader_charge_e": 1.26}, "O": {"coordination": 4.0, "bond_A": 1.962, "bader_charge_e": -1.58}}, "mean_stress_in_the_plane_GPa": -2.0}, "gap_eV": {"r²SCAN+rVV10": 2.95, "HSE06": 4.2}}, "uniform_reversal": {"by the layered hexagonal structure": {"motion": "Each buckled layer flattens, and buckles the other way.", "barrier_meV_per_formula_unit": {"r²SCAN+rVV10": 198.8, "r²SCAN": 206.9, "PBEsol": 195.5, "LDA": 199.8, "HSE06": 232.7}, "polarisation_uC_per_cm2": {"r²SCAN+rVV10": 83.2, "r²SCAN": 83.1, "PBEsol": 82.9, "LDA": 84.9}, "steepest_slope_as_a_field_there_and_back_MV_per_cm": {"r²SCAN+rVV10": [26.0, 26.0], "r²SCAN": [26.7, 26.7], "PBEsol": [24.8, 24.9], "LDA": [26.1, 26.1]}, "reversed_state's_energy_meV_per_formula_unit": {"r²SCAN+rVV10": -0.2, "r²SCAN": -0.2, "PBEsol": -0.3, "LDA": -0.3}, "r²SCAN+rVV10": {"anions'_mean_travel_against_the_cations_A": 1.214, "effective_charge_of_an_anion_over_that_travel_e": -1.99, "images": {"charge_switched_uC_per_cm2": [0.0, 5.8, 14.0, 25.3, 40.7, 60.4, 83.1, 105.9, 125.7, 141.0, 152.2, 160.4, 166.4], "energy_meV_per_formula_unit": [0.0, 10.5, 39.2, 81.5, 131.8, 178.6, 198.8, 178.5, 131.5, 81.4, 39.5, 10.6, -0.2], "largest_force_left_eV_per_A": 0.03}}, "top": {"r²SCAN+rVV10": {"a_A": 3.225, "c_A": 4.54, "c_over_a": 1.408, "mean_u": 0.4999, "least_and_most_buckling_of_a_column_A": [0.0, 0.0], "volume_per_cation_site_A3": 20.44, "by_element": {"Mg": {"coordination": 3.8, "bond_A": 1.901, "bader_charge_e": 1.73}, "Zn": {"coordination": 3.4, "bond_A": 1.883, "bader_charge_e": 1.28}, "O": {"coordination": 3.6, "bond_A": 1.895, "bader_charge_e": -1.58}}, "mean_stress_in_the_plane_GPa": -28.6}, "gap_eV": {"r²SCAN+rVV10": 3.22, "HSE06": 4.48}}}}, "lowest_free_path_found": {"search": "PET-MAD relaxed 10 paths, towards 1 reversed state. The one that was kept, by its r²SCAN+rVV10 top, began as the route by the layered hexagonal structure, taken by single columns. It has 22 high summits in PET-MAD, of which r²SCAN+rVV10 refined 1.", "barrier_meV_per_formula_unit": {"r²SCAN+rVV10": 64.3, "r²SCAN": 60.4, "PBEsol": 58.0, "LDA": 63.4, "HSE06": 56.9}, "r²SCAN+rVV10": {"barrier_eV_per_cell": 3.09, "barrier_over_the_lowest_uniform_one": 0.32, "columns_at_the_top": {"under a fifth of the way": 16, "on their way": 1, "over four fifths of the way": 7}}, "top": {"r²SCAN+rVV10": {"a_A": 3.225, "c_A": 5.24, "c_over_a": 1.625, "mean_u": 0.4548, "least_and_most_buckling_of_a_column_A": [-0.66, 0.66], "volume_per_cation_site_A3": 23.6, "by_element": {"Mg": {"coordination": 3.9, "bond_A": 1.948, "bader_charge_e": 1.73}, "Zn": {"coordination": 4.0, "bond_A": 1.964, "bader_charge_e": 1.27}, "O": {"coordination": 3.9, "bond_A": 1.953, "bader_charge_e": -1.58}}, "mean_stress_in_the_plane_GPa": -3.6}, "gap_eV": {"r²SCAN+rVV10": 2.93, "HSE06": 4.15}}}, "changes": {"from": "ZnO with Mg on 66.7% of the cation sites, as a (0001) film at 0% biaxial strain", "the barrier to uniform reversal by the layered hexagonal structure, in meV per formula unit": {"r²SCAN+rVV10": 64.0, "r²SCAN": 62.6, "PBEsol": 59.4, "LDA": 64.5, "HSE06": 63.0, "methods_agree_on_the_sign": "yes"}, "the barrier on the lowest free path found, in meV per formula unit": {"r²SCAN+rVV10": 5.1, "r²SCAN": 4.5, "PBEsol": 4.5, "LDA": 5.3, "HSE06": 3.7, "methods_agree_on_the_sign": "yes"}, "the polarisation that reverses by the layered hexagonal structure, in μC/cm²": {"r²SCAN+rVV10": 4.9, "r²SCAN": 4.7, "PBEsol": 4.7, "LDA": 5.0, "methods_agree_on_the_sign": "yes"}}, "r²SCAN+rVV10_structure_at_the_top_by_the_layered_hexagonal_structure": {"cell_A": [[9.674, 0.0, 0.0], [0.0, 11.171, 0.0], [0.0, 0.0, 9.079]], "fractional_positions": {"Mg": "0.9989 0.0008 0.9693; 0.9990 0.1690 0.2212; 0.1681 0.4156 0.2206; 0.9989 0.0000 0.4730; 0.9985 0.1693 0.7201; 0.0002 0.4985 0.9725; 0.1659 0.7501 0.9713; 0.1652 0.9170 0.2218; 0.9997 0.4989 0.4691; 0.1661 0.7499 0.4706; 0.1651 0.9178 0.7204; 0.3326 0.9993 0.9693; 0.5020 0.2504 0.9712; 0.3344 0.1680 0.2196; 0.5019 0.4162 0.2199; 0.3327 0.0003 0.4727; 0.3340 0.1675 0.7218; 0.5024 0.4162 0.7204; 0.3339 0.5001 0.9717; 0.4994 0.7501 0.9709; 0.3330 0.6657 0.2211; 0.3339 0.4993 0.4694; 0.5002 0.7508 0.4706; 0.3327 0.6657 0.7204; 0.4991 0.9174 0.7223; 0.6669 0.9976 0.9685; 0.6664 0.1652 0.2166; 0.8310 0.4166 0.2219; 0.8357 0.7491 0.9711; 0.6677 0.6682 0.2211; 0.6676 0.5017 0.4669; 0.8341 0.9166 0.7244", "Zn": "0.1677 0.2504 0.9725; 0.1666 0.2514 0.4689; 0.1689 0.4151 0.7208; 0.0013 0.6650 0.2190; 0.0011 0.6658 0.7232; 0.5019 0.2505 0.4695; 0.4983 0.9169 0.2195; 0.8304 0.2504 0.9734; 0.6660 0.9967 0.4716; 0.8312 0.2507 0.4665; 0.6658 0.1652 0.7213; 0.8309 0.4168 0.7194; 0.6666 0.5028 0.9722; 0.8343 0.9166 0.2190; 0.8348 0.7487 0.4709; 0.6672 0.6682 0.7203", "O": "0.9991 0.0020 0.2233; 0.1670 0.2481 0.2221; 0.9991 0.1665 0.4735; 0.1672 0.4184 0.4583; 0.0005 0.0024 0.7190; 0.1668 0.2498 0.7192; 0.9992 0.1676 0.9677; 0.1677 0.4174 0.9830; 0.9997 0.4985 0.2203; 0.1678 0.7505 0.2225; 0.0004 0.6655 0.4741; 0.1658 0.9169 0.4680; 0.0006 0.4969 0.7212; 0.1681 0.7514 0.7194; 0.0023 0.6643 0.9680; 0.1653 0.9170 0.9741; 0.3325 0.0009 0.2230; 0.4999 0.2509 0.2075; 0.3353 0.1671 0.4721; 0.5004 0.4161 0.4754; 0.3309 0.0009 0.7189; 0.5010 0.2500 0.7331; 0.3343 0.1657 0.9694; 0.5015 0.4184 0.9649; 0.3360 0.4997 0.2204; 0.4981 0.7508 0.2217; 0.3335 0.6662 0.4719; 0.4985 0.9168 0.4848; 0.3345 0.4992 0.7207; 0.4997 0.7487 0.7197; 0.3327 0.6667 0.9695; 0.4980 0.9159 0.9571; 0.6663 0.9966 0.2093; 0.8327 0.2499 0.2210; 0.6652 0.1631 0.4542; 0.8337 0.4171 0.4611; 0.6668 0.0001 0.7307; 0.8304 0.2508 0.7188; 0.6665 0.1642 0.9835; 0.8317 0.4182 0.9801; 0.6652 0.5011 0.2342; 0.8360 0.7511 0.2081; 0.6670 0.6697 0.4561; 0.8333 0.9153 0.4855; 0.6670 0.5024 0.7046; 0.8334 0.7487 0.7341; 0.6660 0.6681 0.9852; 0.8351 0.9162 0.9580"}}, "run_times": ["one route's r²SCAN+rVV10 relaxations and elastic bands in our DFT code, with starts and steps from PET-MAD (96 atoms): 865 s on 8 vCPUs (Intel Xeon).", "a search for paths with PET-MAD, and its r²SCAN+rVV10 saddles in our DFT code, 2 runs (96 atoms): 3,159 to 7,677 s each on 8 vCPUs (AMD EPYC, Intel Xeon).", "r²SCAN+rVV10 single points in our DFT code, with a search for lower electronic states and Bader charges (96 atoms): 315 s on 8 vCPUs (AMD EPYC).", "the phases, bands and saddle relaxed again in r²SCAN, in our DFT code, with steps from PET-MAD (96 atoms): 488 s on 8 vCPUs (Intel Xeon).", "r²SCAN single points in our DFT code, with a search for lower electronic states (96 atoms): 106 s on 8 vCPUs (Intel Xeon).", "the phases, bands and saddle relaxed again in PBEsol, in our DFT code, with steps from PET-MAD (96 atoms): 628 s on 8 vCPUs (Intel Xeon).", "PBEsol single points in our DFT code, with a search for lower electronic states (96 atoms): 97 s on 8 vCPUs (Intel Xeon).", "the phases, bands and saddle relaxed again in LDA, in our DFT code, with steps from PET-MAD (96 atoms): 378 s on 8 vCPUs (Intel Xeon).", "LDA single points in our DFT code, with a search for lower electronic states (96 atoms): 129 s on 8 vCPUs (Intel Xeon).", "HSE06 single points in our DFT code, with a search for lower electronic states (96 atoms): 1,124 s on 16 vCPUs (Intel Xeon).", "r²SCAN+rVV10 single points in our DFT code, with a search for lower electronic states and Berry phases (96 atoms): 471 s on 8 vCPUs (Intel Xeon).", "r²SCAN single points in our DFT code, with a search for lower electronic states and Berry phases (96 atoms): 164 s on 8 vCPUs (Intel Xeon).", "PBEsol single points in our DFT code, with a search for lower electronic states and Berry phases (96 atoms): 136 s on 8 vCPUs (AMD EPYC).", "LDA single points in our DFT code, with a search for lower electronic states and Berry phases (96 atoms): 152 s on 8 vCPUs (AMD EPYC)."]}